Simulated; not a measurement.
{"formula": "Hg4TeSe3", "space_group": "Pmn2_1", "property": "a calculation that gave no result", "of": {"calculation": "the study of a defect", "settings": {"put": "vacancy", "on": "Te", "light": true}}, "method": {"name": "the study of a defect, for the crystal as relaxed in r²SCAN+rVV10", "program": "dft"}, "notes": ["The remaining notes are on the crystal's structure and ground state.", "The ground state's band edges weren't searched for again with spin–orbit coupling, so its gap with that may be too wide. The ground state's two gaps alone don't show whether spin–orbit coupling has inverted the bands."], "caution": "The crystal's structure or ground state is in some doubt; see the notes after the results.", "structure": {"cell": {"a": 8.812, "b": 7.63, "c": 7.231}, "sites": [["Hg", "2a", 0, 0.1567, 0], ["Hg", "2a", 0, 0.8169, 0.4821], ["Hg", "4b", 0.2425, 0.661, 0.9761], ["Te", "2a", 0, 0.1645, 0.6102], ["Se", "2a", 0, 0.825, 0.1116], ["Se", "4b", 0.2473, 0.3343, 0.1078]], "relaxed_in": "r²SCAN+rVV10", "starting_structure": "a calculated one from the Alexandria database"}, "ground_state": {"method": "r²SCAN+rVV10", "program": "dft", "energy_above_hull_meV_per_atom": 27, "magnetic_order": "none"}, "notes_on_the_results": {"notes": ["The crystal has no gap in HSE06, so its defects have no levels.", "The remaining notes are on the crystal's structure and ground state.", "The ground state's bands, in r²SCAN+rVV10, touch or overlap only slightly, and that functional can close a real gap."]}, "run_times": {"this_calculation": ["r²SCAN single point (16 atoms, 24 k-points): 14 s on 4 vCPUs (Intel Xeon 6975P-C).", "r²SCAN single point (16 atoms, 200 k-points): 17 s on 16 vCPUs (AMD EPYC).", "r²SCAN single point with band energies, 2 runs (16 atoms, 96 k-points): 11 s (bands at 8 k-points) and 28 s (bands at 114 k-points) on 16 vCPUs (AMD EPYC).", "r²SCAN single point with band energies (16 atoms, 96 k-points, bands at 4 k-points): 67 s on 4 vCPUs (Intel Xeon).", "HSE06 single point with band energies (16 atoms, 36 k-points, bands at 1 k-point): 4.0 min on 32 vCPUs (Intel Xeon).", "Together these used 2.5 vCPU-hours."]}}